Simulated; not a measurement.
{"formula": "BaTi(PO4)2", "space_group": "P-3m1", "property": "lattice thermal conductivity", "of": {"temperature_K": 300}, "method": {"name": "harmonic phonons by finite displacements in r²SCAN", "program": "Our DFT code for the forces and phonopy 4.13 for the interpolation, with our own scripts for the force constants and sums", "known_error": "In our tests of r²SCAN, 11 of 136 crystals with a measured structure had an imaginary mode, and in 7 crystals whose lowest mode was at 20i to 73i cm⁻¹, VASP's lay within 9 cm⁻¹ of it."}, "notes": ["The remaining notes are on the crystal's structure and ground state.", "The gap in r²SCAN is typically 20 to 30% too narrow, by our tests."], "caution": "Some of these results are doubtful; see the notes after them.", "structure": {"cell": {"a": 5.155, "c": 7.361}, "sites": [["Ba", "1a", 0, 0, 0], ["Ti", "1b", 0, 0, 0.5], ["P", "2d", "1/3", "2/3", 0.2683], ["O", "2d", "1/3", "2/3", 0.0636], ["O", "6i", 0.1714, 0.8286, 0.3404]], "relaxed_in": "r²SCAN", "starting_structure": "a calculated one from the Alexandria database"}, "values": {"conductivity_W_per_m_K": null}, "ground_state": {"method": "r²SCAN", "program": "our DFT code", "energy_above_hull_meV_per_atom": 18, "magnetic_order": "none"}, "notes_on_the_results": {"notes": ["No conductivity was calculated, since the Boltzmann equation needs every phonon to be real.", "There are imaginary modes at 4 of the 4 wavevectors that were calculated. The lowest calculated mode is 91i cm⁻¹ at Γ. It has 100% of its kinetic energy on O, and moves the atoms mostly perpendicular to c. O moves furthest. So the crystal would distort at 0 K, unless zero-point motion prevents it. Heat can make such a structure stable, which harmonic phonons can't show.", "The remaining notes are on the crystal's structure and ground state.", "The crystal lies 18 meV per atom above another structure of this formula, one from the Materials Project in space group C2/m."]}, "run_times": {"this_property": ["Our DFT code, r²SCAN single point, 13 runs (12 atoms, 144 k-points): 11 to 29 s each on 4 vCPUs (AMD EPYC), summing to 5.5 min.", "Our DFT code, r²SCAN single point, 29 runs (24 atoms, 72 k-points): 11 to 17 s each on 16 vCPUs, summing to 6.9 min.", "Our DFT code, r²SCAN DFPT permittivity and Born charges with their ground state (12 atoms, 108 k-points, further k-points of its own for the field's response): 10 s on 16 vCPUs (AMD EPYC).", "phonopy, phonon spectrum and thermal properties from given force constants (12 atoms): 4 s on 4 vCPUs (AMD EPYC).", "phonopy, phonon density of states from given force constants (12 atoms): 3 s on 4 vCPUs (AMD EPYC).", "Together these used 2.3 vCPU-hours."]}}